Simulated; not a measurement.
{"material": "amorphous La₀.₇Hf₀.₃O₁.₄₁N₀.₁₆ on 4H-SiC", "family": "amorphous insulators on GaN and silicon carbide", "design": {"channel": "4H-SiC", "host": "La", "guest": "Hf", "share": 0.3, "nitrogen": 0.1}, "what": "one periodic stack of amorphous La₀.₇Hf₀.₃O₁.₄₁N₀.₁₆ and 4H-SiC(0001), with two interfaces", "formula": "Hf10La24C120H24N6O59Si120", "method": "Quenched from the melt with the learned potential PET-MAD, and partly relaxed in r²SCAN with the channel's inner planes held. The barriers use this stack's line-up, HSE06 edges for the channel, and dielectric-dependent PBE0 edges for the vibrating glass. The channel is two mirrored halves, whose backs are capped with hydrogen and face each other across a gap.", "check_against_measurements": {"summary": "Barriers for holes were compared with 18 photoemission values from three groups, mostly of simple oxides on GaN. A change of insulator within one group's values was 0.63 eV off, against 1.03 eV for predicting no change, but among the metal oxides alone it was hardly better than predicting no change. Barriers for electrons failed the same check (1.6 eV off, no better than no change), and oxynitrides, the interface's own dipole and the other properties are unchecked.", "properties": {"barrier for holes": {"bar": "missed, with an error in a change of 0.63 eV, where 0.5 was allowed and predicting no change gives 1.03", "least_change_taken_as_resolved": "0.65 eV"}}, "failed": {"barrier for electrons": "an error in a change of 1.63 eV, against a bar of 0.50 and 1.60 for predicting no change"}}, "known_limit": "Against 12 measured cases on GaN and SiC, ten of this method's conduction edges were within about 0.8 eV, as often high as low. MgO's was about 3 eV too low, and that of an oxide of Al and Ti 1.5 eV too high. So a change in the barrier for electrons between insulators was no better than predicting none.", "caveats": ["By our own rule, a cell is partly crystallised if its cations' strongest Bragg peak is over half a perfect crystal's. Glassy ones have 0.15 to 0.4 of it, and some lie between.", "The hybrid's gaps of these glasses can miss those of real films by about 2 eV either way. Silica's is 9.9 eV against a measured 8.9 (Afanas'ev and Stesmans, 2000), and MgO's barriers on GaN are 2.3 eV for holes and 0.1 for electrons, against a measured 1.2 and 2.8 (Supardan and colleagues, 2019)."], "quench_ps": 13.8, "partly_crystallised": false, "strongest_bragg_peak_of_the_cations": 0.313, "barriers_ev": {"electrons": 0.621, "holes": 0.845}, "r2scan_gap_at_one_k_point_ev": 1.859, "largest_force_left_ev_angstrom": 0.122, "structure_from_learned_potential": {"lattice_angstrom": [[9.228, 5.328, 0.0], [-9.228, 5.328, 0.0], [0.0, 0.0, 45.745]], "sites_fractional": [["Si", 0.0042, 0.5055, 0.6], ["Si", 0.1654, 0.8355, 0.5992], ["Si", 0.9998, 0.0004, 0.5973], ["Si", 0.1675, 0.3384, 0.5991], ["Si", 0.3343, 0.6666, 0.5997], ["Si", 0.3377, 0.1666, 0.598], ["Si", 0.5034, 0.4988, 0.5992], ["Si", 0.6684, 0.8321, 0.6001], ["Si", 0.4987, 0.9988, 0.5992], ["Si", 0.666, 0.33, 0.5985], ["Si", 0.8332, 0.6656, 0.5994], ["Si", 0.8296, 0.1629, 0.5986], ["C", 0.1693, 0.6695, 0.5855], ["C", 0.3337, 0.9986, 0.5849], ["C", 0.1684, 0.1697, 0.5858], ["C", 0.3356, 0.5007, 0.5859], ["C", 0.502, 0.8334, 0.5863], ["C", 0.5023, 0.3336, 0.5846], ["C", 0.6678, 0.6671, 0.5856], ["C", 0.8324, 0.9984, 0.5851], ["C", 0.6648, 0.1641, 0.585], ["C", 0.8339, 0.4993, 0.586], ["C", 0.9983, 0.8327, 0.5852], ["C", 0.9985, 0.3337, 0.5863], ["Si", 0.1672, 0.6672, 0.5442], ["Si", 0.3336, 0.9994, 0.5439], ["Si", 0.1671, 0.1676, 0.5441], ["Si", 0.3336, 0.5001, 0.5442], ["Si", 0.5003, 0.8333, 0.5444], ["Si", 0.5006, 0.3336, 0.5437], ["Si", 0.6669, 0.6669, 0.5442], ["Si", 0.8327, 0.9993, 0.5438], ["Si", 0.666, 0.1661, 0.5438], ["Si", 0.8334, 0.4999, 0.5443], ["Si", 0.9995, 0.8328, 0.5439], ["Si", 0.9997, 0.3335, 0.5444], ["C", 0.1667, 0.5, 0.5304], ["C", 0.3333, 0.8333, 0.5304], ["C", 0.1667, 1.0, 0.5304], ["C", 0.3333, 0.3333, 0.5304], ["C", 0.5, 0.6667, 0.5304], ["C", 0.5, 0.1667, 0.5304], ["C", 0.6667, 0.5, 0.5304], ["C", 0.8333, 0.8333, 0.5304], ["C", 0.6667, 1.0, 0.5304], ["C", 0.8333, 0.3333, 0.5304], ["C", 0.0, 0.6667, 0.5304], ["C", 0.0, 0.1667, 0.5304], ["Si", 0.1667, 0.5, 0.489], ["Si", 0.3333, 0.8333, 0.489], ["Si", 0.1667, 1.0, 0.489], ["Si", 0.3333, 0.3333, 0.489], ["Si", 0.5, 0.6667, 0.489], ["Si", 0.5, 0.1667, 0.489], ["Si", 0.6667, 0.5, 0.489], ["Si", 0.8333, 0.8333, 0.489], ["Si", 0.6667, 1.0, 0.489], ["Si", 0.8333, 0.3333, 0.489], ["Si", 0.0, 0.6667, 0.489], ["Si", 0.0, 0.1667, 0.489], ["C", 0.1667, 0.6667, 0.4752], ["C", 0.3333, 0.0, 0.4752], ["C", 0.1667, 0.1667, 0.4752], ["C", 0.3333, 0.5, 0.4752], ["C", 0.5, 0.8333, 0.4752], ["C", 0.5, 0.3333, 0.4752], ["C", 0.6667, 0.6667, 0.4752], ["C", 0.8333, 0.0, 0.4752], ["C", 0.6667, 0.1667, 0.4752], ["C", 0.8333, 0.5, 0.4752], ["C", 0.0, 0.8333, 0.4752], ["C", 0.0, 0.3333, 0.4752], ["Si", 0.1667, 0.6667, 0.4339], ["Si", 0.3333, 0.0, 0.4339], ["Si", 0.1667, 0.1667, 0.4339], ["Si", 0.3333, 0.5, 0.4339], ["Si", 0.5, 0.8333, 0.4339], ["Si", 0.5, 0.3333, 0.4339], ["Si", 0.6667, 0.6667, 0.4339], ["Si", 0.8333, 0.0, 0.4339], ["Si", 0.6667, 0.1667, 0.4339], ["Si", 0.8333, 0.5, 0.4339], ["Si", 0.0, 0.8333, 0.4339], ["Si", 0.0, 0.3333, 0.4339], ["C", 1.0, 0.5, 0.4203], ["C", 0.1667, 0.8333, 0.4203], ["C", 0.0, 0.0, 0.4203], ["C", 0.1667, 0.3333, 0.4203], ["C", 0.3333, 0.6667, 0.4203], ["C", 0.3333, 0.1667, 0.4203], ["C", 0.5, 0.5, 0.4203], ["C", 0.6667, 0.8333, 0.4203], ["C", 0.5, 1.0, 0.4203], ["C", 0.6667, 0.3333, 0.4203], ["C", 0.8333, 0.6667, 0.4203], ["C", 0.8333, 0.1667, 0.4203], ["Si", 1.0, 0.5, 0.3789], ["Si", 0.1667, 0.8333, 0.3789], ["Si", 0.0, 0.0, 0.3789], ["Si", 0.1667, 0.3333, 0.3789], ["Si", 0.3333, 0.6667, 0.3789], ["Si", 0.3333, 0.1667, 0.3789], ["Si", 0.5, 0.5, 0.3789], ["Si", 0.6667, 0.8333, 0.3789], ["Si", 0.5, 1.0, 0.3789], ["Si", 0.6667, 0.3333, 0.3789], ["Si", 0.8333, 0.6667, 0.3789], ["Si", 0.8333, 0.1667, 0.3789], ["C", 0.1667, 0.6667, 0.3651], ["C", 0.3333, 0.0, 0.3651], ["C", 0.1667, 0.1667, 0.3651], ["C", 0.3333, 0.5, 0.3651], ["C", 0.5, 0.8333, 0.3651], ["C", 0.5, 0.3333, 0.3651], ["C", 0.6667, 0.6667, 0.3651], ["C", 0.8333, 0.0, 0.3651], ["C", 0.6667, 0.1667, 0.3651], ["C", 0.8333, 0.5, 0.3651], ["C", 0.0, 0.8333, 0.3651], ["C", 0.0, 0.3333, 0.3651], ["H", 0.1667, 0.6667, 0.3417], ["H", 0.3333, 0.0, 0.3417], ["H", 0.1667, 0.1667, 0.3417], ["H", 0.3333, 0.5, 0.3417], ["H", 0.5, 0.8333, 0.3417], ["H", 0.5, 0.3333, 0.3417], ["H", 0.6667, 0.6667, 0.3417], ["H", 0.8333, 0.0, 0.3417], ["H", 0.6667, 0.1667, 0.3417], ["H", 0.8333, 0.5, 0.3417], ["H", 0.0, 0.8333, 0.3417], ["H", 0.0, 0.3333, 0.3417], ["Si", 0.9902, 0.4962, 0.9999], ["Si", 0.1639, 0.8343, 0.9993], ["Si", 0.9975, 0.9998, 0.9991], ["Si", 0.1639, 0.3402, 0.0003], ["Si", 0.3332, 0.6684, 0.9986], ["Si", 0.3322, 0.168, 0.0009], ["Si", 0.4995, 0.5, 0.998], ["Si", 0.6657, 0.8364, 1.0], ["Si", 0.5007, 0.0002, 0.0014], ["Si", 0.6651, 0.3351, 0.0017], ["Si", 0.8352, 0.6711, 0.9972], ["Si", 0.8391, 0.1709, 0.0008], ["C", 0.1637, 0.6659, 0.0124], ["C", 0.3326, 0.0001, 0.0137], ["C", 0.1644, 0.1692, 0.0131], ["C", 0.3354, 0.5033, 0.0133], ["C", 0.4984, 0.8333, 0.0143], ["C", 0.4978, 0.3349, 0.0141], ["C", 0.6669, 0.6679, 0.0119], ["C", 0.833, 0.0009, 0.0141], ["C", 0.6683, 0.1682, 0.014], ["C", 0.8301, 0.5046, 0.0141], ["C", 0.9988, 0.8343, 0.0134], ["C", 0.9987, 0.3365, 0.0151], ["Si", 0.1661, 0.6664, 0.0543], ["Si", 0.3328, 0.9996, 0.055], ["Si", 0.1659, 0.167, 0.0546], ["Si", 0.3341, 0.5008, 0.0546], ["Si", 0.4995, 0.8328, 0.0552], ["Si", 0.5, 0.3341, 0.0552], ["Si", 0.6669, 0.6666, 0.0541], ["Si", 0.8335, 0.9999, 0.055], ["Si", 0.6672, 0.1673, 0.0553], ["Si", 0.8326, 0.5011, 0.055], ["Si", 0.9993, 0.8329, 0.0546], ["Si", 0.9999, 0.334, 0.0555], ["C", 0.1667, 0.5, 0.0687], ["C", 0.3333, 0.8333, 0.0687], ["C", 0.1667, 1.0, 0.0687], ["C", 0.3333, 0.3333, 0.0687], ["C", 0.5, 0.6667, 0.0687], ["C", 0.5, 0.1667, 0.0687], ["C", 0.6667, 0.5, 0.0687], ["C", 0.8333, 0.8333, 0.0687], ["C", 0.6667, 1.0, 0.0687], ["C", 0.8333, 0.3333, 0.0687], ["C", 0.0, 0.6667, 0.0687], ["C", 0.0, 0.1667, 0.0687], ["Si", 0.1667, 0.5, 0.1101], ["Si", 0.3333, 0.8333, 0.1101], ["Si", 0.1667, 1.0, 0.1101], ["Si", 0.3333, 0.3333, 0.1101], ["Si", 0.5, 0.6667, 0.1101], ["Si", 0.5, 0.1667, 0.1101], ["Si", 0.6667, 0.5, 0.1101], ["Si", 0.8333, 0.8333, 0.1101], ["Si", 0.6667, 1.0, 0.1101], ["Si", 0.8333, 0.3333, 0.1101], ["Si", 0.0, 0.6667, 0.1101], ["Si", 0.0, 0.1667, 0.1101], ["C", 0.1667, 0.6667, 0.1239], ["C", 0.3333, 0.0, 0.1239], ["C", 0.1667, 0.1667, 0.1239], ["C", 0.3333, 0.5, 0.1239], ["C", 0.5, 0.8333, 0.1239], ["C", 0.5, 0.3333, 0.1239], ["C", 0.6667, 0.6667, 0.1239], ["C", 0.8333, 0.0, 0.1239], ["C", 0.6667, 0.1667, 0.1239], ["C", 0.8333, 0.5, 0.1239], ["C", 0.0, 0.8333, 0.1239], ["C", 0.0, 0.3333, 0.1239], ["Si", 0.1667, 0.6667, 0.1651], ["Si", 0.3333, 0.0, 0.1651], ["Si", 0.1667, 0.1667, 0.1651], ["Si", 0.3333, 0.5, 0.1651], ["Si", 0.5, 0.8333, 0.1651], ["Si", 0.5, 0.3333, 0.1651], ["Si", 0.6667, 0.6667, 0.1651], ["Si", 0.8333, 0.0, 0.1651], ["Si", 0.6667, 0.1667, 0.1651], ["Si", 0.8333, 0.5, 0.1651], ["Si", 0.0, 0.8333, 0.1651], ["Si", 0.0, 0.3333, 0.1651], ["C", 1.0, 0.5, 0.1788], ["C", 0.1667, 0.8333, 0.1788], ["C", 0.0, 0.0, 0.1788], ["C", 0.1667, 0.3333, 0.1788], ["C", 0.3333, 0.6667, 0.1788], ["C", 0.3333, 0.1667, 0.1788], ["C", 0.5, 0.5, 0.1788], ["C", 0.6667, 0.8333, 0.1788], ["C", 0.5, 1.0, 0.1788], ["C", 0.6667, 0.3333, 0.1788], ["C", 0.8333, 0.6667, 0.1788], ["C", 0.8333, 0.1667, 0.1788], ["Si", 1.0, 0.5, 0.2202], ["Si", 0.1667, 0.8333, 0.2202], ["Si", 0.0, 0.0, 0.2202], ["Si", 0.1667, 0.3333, 0.2202], ["Si", 0.3333, 0.6667, 0.2202], ["Si", 0.3333, 0.1667, 0.2202], ["Si", 0.5, 0.5, 0.2202], ["Si", 0.6667, 0.8333, 0.2202], ["Si", 0.5, 1.0, 0.2202], ["Si", 0.6667, 0.3333, 0.2202], ["Si", 0.8333, 0.6667, 0.2202], ["Si", 0.8333, 0.1667, 0.2202], ["C", 0.1667, 0.6667, 0.234], ["C", 0.3333, 0.0, 0.234], ["C", 0.1667, 0.1667, 0.234], ["C", 0.3333, 0.5, 0.234], ["C", 0.5, 0.8333, 0.234], ["C", 0.5, 0.3333, 0.234], ["C", 0.6667, 0.6667, 0.234], ["C", 0.8333, 0.0, 0.234], ["C", 0.6667, 0.1667, 0.234], ["C", 0.8333, 0.5, 0.234], ["C", 0.0, 0.8333, 0.234], ["C", 0.0, 0.3333, 0.234], ["H", 0.1667, 0.6667, 0.2573], ["H", 0.3333, 0.0, 0.2573], ["H", 0.1667, 0.1667, 0.2573], ["H", 0.3333, 0.5, 0.2573], ["H", 0.5, 0.8333, 0.2573], ["H", 0.5, 0.3333, 0.2573], ["H", 0.6667, 0.6667, 0.2573], ["H", 0.8333, 0.0, 0.2573], ["H", 0.6667, 0.1667, 0.2573], ["H", 0.8333, 0.5, 0.2573], ["H", 0.0, 0.8333, 0.2573], ["H", 0.0, 0.3333, 0.2573], ["O", 0.6539, 0.1501, 0.686], ["Hf", 0.4762, 0.1528, 0.6659], ["O", 0.6595, 0.3186, 0.6348], ["O", 0.1612, 0.8407, 0.9635], ["O", 0.4045, 0.2837, 0.7934], ["O", 0.5106, 0.0, 0.9654], ["N", 0.9289, 0.8811, 0.7286], ["La", 0.3702, 0.0393, 0.9304], ["O", 0.6237, 0.3703, 0.745], ["La", 0.4463, 0.3315, 0.8619], ["N", 0.8282, 0.4624, 0.6896], ["O", 0.0174, 0.5185, 0.6353], ["O", 0.4527, 0.9264, 0.8438], ["O", 0.8493, 0.1708, 0.9655], ["Hf", 0.0052, 0.862, 0.932], ["La", 0.2383, 0.761, 0.6693], ["O", 0.8287, 0.6606, 0.6355], ["La", 0.6893, 0.4331, 0.9307], ["N", 0.2201, 0.0581, 0.8438], ["O", 0.6126, 0.5592, 0.8972], ["La", 0.8408, 0.6021, 0.7294], ["O", 0.1586, 0.8175, 0.9097], ["O", 0.4672, 0.5475, 0.8442], ["Hf", 0.8104, 0.8615, 0.7694], ["La", 0.7035, 0.7319, 0.8586], ["O", 0.6383, 0.8532, 0.7891], ["La", 0.6661, 0.0885, 0.8694], ["La", 0.5113, 0.6803, 0.9253], ["O", 0.6623, 0.1701, 0.7859], ["O", 0.2265, 0.9487, 0.7815], ["O", 0.9037, 0.8383, 0.8942], ["Hf", 0.6874, 0.0326, 0.9407], ["O", 0.8933, 0.5064, 0.901], ["N", 0.162, 0.1426, 0.6951], ["La", 0.7443, 0.2357, 0.7369], ["O", 0.8114, 0.1458, 0.6342], ["O", 0.2239, 0.3149, 0.8803], ["La", 0.2294, 0.491, 0.8497], ["O", 0.9225, 0.3191, 0.8497], ["O", 0.6817, 0.637, 0.6894], ["O", 0.3399, 0.9935, 0.6913], ["O", 0.9587, 0.4799, 0.9653], ["O", 0.1576, 0.8422, 0.6344], ["La", 0.9281, 0.3361, 0.6687], ["O", 0.5003, 0.4919, 0.9621], ["O", 0.0041, 0.0085, 0.6337], ["N", 0.6488, 0.9112, 0.904], ["O", 0.242, 0.6861, 0.7856], ["La", 0.1847, 0.9542, 0.7312], ["O", 0.079, 0.6293, 0.8428], ["La", 0.8796, 0.1525, 0.8071], ["La", 0.4606, 0.9085, 0.7943], ["O", 0.7766, 0.6591, 0.7753], ["O", 0.12, 0.245, 0.8188], ["Hf", 0.2007, 0.118, 0.8016], ["O", 0.8065, 0.0002, 0.8469], ["O", 0.3371, 0.6734, 0.9629], ["Hf", 0.6538, 0.983, 0.6648], ["O", 0.8458, 0.6786, 0.9607], ["Hf", 0.6942, 0.486, 0.6631], ["La", 0.3889, 0.3325, 0.7331], ["La", 0.4482, 0.5923, 0.6735], ["O", 0.3368, 0.6638, 0.6353], ["O", 0.8157, 0.5971, 0.8333], ["O", 0.9897, 0.9878, 0.9637], ["O", 0.5024, 0.3347, 0.6849], ["O", 0.3396, 0.5061, 0.7207], ["O", 0.1589, 0.1655, 0.7549], ["La", 0.0415, 0.0789, 0.87], ["O", 0.1199, 0.7115, 0.7195], ["O", 0.5181, 0.4989, 0.6347], ["O", 0.6751, 0.8369, 0.6367], ["O", 0.6592, 0.3152, 0.8511], ["O", 0.5001, 0.0009, 0.636], ["O", 0.6598, 0.8478, 0.9644], ["La", 0.6508, 0.3906, 0.7961], ["O", 0.6453, 0.1699, 0.9177], ["O", 0.1517, 0.0606, 0.9158], ["O", 0.924, 0.4894, 0.7671], ["Hf", 0.9966, 0.1182, 0.7239], ["O", 0.4547, 0.2659, 0.9095], ["La", 0.1591, 0.5424, 0.746], ["La", 0.0204, 0.707, 0.798], ["Hf", 0.1793, 0.1737, 0.6526], ["O", 0.9661, 0.9531, 0.7981], ["O", 0.4903, 0.8201, 0.6854], ["La", 0.268, 0.3015, 0.9314], ["O", 0.1574, 0.3574, 0.9655], ["O", 0.34, 0.1718, 0.9655], ["O", 0.9909, 0.3102, 0.7196], ["O", 0.2883, 0.6042, 0.8964], ["O", 0.1674, 0.3421, 0.6361], ["O", 0.8356, 0.0329, 0.6881], ["Hf", 0.8722, 0.4729, 0.8588], ["La", 0.1278, 0.6008, 0.9313], ["N", 0.3427, 0.163, 0.635], ["La", 0.2276, 0.8575, 0.8622], ["La", 0.8813, 0.8492, 0.673], ["O", 0.8421, 0.0727, 0.7555]]}, "structure_after_r2scan": {"lattice_angstrom": [[9.228, 5.328, 0.0], [-9.228, 5.328, 0.0], [0.0, 0.0, 45.745]], "sites_fractional": [["Si", 0.0048, 0.5049, 0.5998], ["Si", 0.1657, 0.8347, 0.5992], ["Si", 0.0009, 0.0003, 0.5974], ["Si", 0.1679, 0.338, 0.5992], ["Si", 0.335, 0.6659, 0.5996], ["Si", 0.3389, 0.1657, 0.598], ["Si", 0.5042, 0.4982, 0.5989], ["Si", 0.6693, 0.8314, 0.5999], ["Si", 0.4999, 0.9981, 0.599], ["Si", 0.667, 0.3294, 0.5981], ["Si", 0.8339, 0.6653, 0.599], ["Si", 0.8308, 0.1626, 0.5985], ["C", 0.1699, 0.6691, 0.5855], ["C", 0.3345, 0.9976, 0.5849], ["C", 0.1693, 0.1693, 0.5857], ["C", 0.336, 0.5, 0.5858], ["C", 0.5027, 0.8328, 0.5862], ["C", 0.503, 0.333, 0.5844], ["C", 0.6683, 0.6667, 0.5854], ["C", 0.8336, 0.9982, 0.5851], ["C", 0.6659, 0.1638, 0.5848], ["C", 0.8347, 0.499, 0.5858], ["C", 0.9992, 0.8327, 0.5852], ["C", 0.9993, 0.3333, 0.5862], ["Si", 0.1674, 0.6673, 0.5443], ["Si", 0.3337, 0.9991, 0.544], ["Si", 0.1673, 0.1676, 0.5441], ["Si", 0.3337, 0.4999, 0.5443], ["Si", 0.5004, 0.8332, 0.5445], ["Si", 0.5006, 0.3334, 0.5437], ["Si", 0.6669, 0.6669, 0.5442], ["Si", 0.8328, 0.9992, 0.5439], ["Si", 0.6661, 0.166, 0.5438], ["Si", 0.8335, 0.4998, 0.5443], ["Si", 0.9995, 0.8328, 0.544], ["Si", 0.9998, 0.3334, 0.5444], ["C", 0.1667, 0.5, 0.5304], ["C", 0.3333, 0.8333, 0.5304], ["C", 0.1667, 1.0, 0.5304], ["C", 0.3333, 0.3333, 0.5304], ["C", 0.5, 0.6667, 0.5304], ["C", 0.5, 0.1667, 0.5304], ["C", 0.6667, 0.5, 0.5304], ["C", 0.8333, 0.8333, 0.5304], ["C", 0.6667, 1.0, 0.5304], ["C", 0.8333, 0.3333, 0.5304], ["C", 0.0, 0.6667, 0.5304], ["C", 0.0, 0.1667, 0.5304], ["Si", 0.1667, 0.5, 0.489], ["Si", 0.3333, 0.8333, 0.489], ["Si", 0.1667, 1.0, 0.489], ["Si", 0.3333, 0.3333, 0.489], ["Si", 0.5, 0.6667, 0.489], ["Si", 0.5, 0.1667, 0.489], ["Si", 0.6667, 0.5, 0.489], ["Si", 0.8333, 0.8333, 0.489], ["Si", 0.6667, 1.0, 0.489], ["Si", 0.8333, 0.3333, 0.489], ["Si", 0.0, 0.6667, 0.489], ["Si", 0.0, 0.1667, 0.489], ["C", 0.1667, 0.6667, 0.4752], ["C", 0.3333, 0.0, 0.4752], ["C", 0.1667, 0.1667, 0.4752], ["C", 0.3333, 0.5, 0.4752], ["C", 0.5, 0.8333, 0.4752], ["C", 0.5, 0.3333, 0.4752], ["C", 0.6667, 0.6667, 0.4752], ["C", 0.8333, 0.0, 0.4752], ["C", 0.6667, 0.1667, 0.4752], ["C", 0.8333, 0.5, 0.4752], ["C", 0.0, 0.8333, 0.4752], ["C", 0.0, 0.3333, 0.4752], ["Si", 0.1667, 0.6667, 0.4339], ["Si", 0.3333, 0.0, 0.4339], ["Si", 0.1667, 0.1667, 0.4339], ["Si", 0.3333, 0.5, 0.4339], ["Si", 0.5, 0.8333, 0.4339], ["Si", 0.5, 0.3333, 0.4339], ["Si", 0.6667, 0.6667, 0.4339], ["Si", 0.8333, 0.0, 0.4339], ["Si", 0.6667, 0.1667, 0.4339], ["Si", 0.8333, 0.5, 0.4339], ["Si", 0.0, 0.8333, 0.4339], ["Si", 0.0, 0.3333, 0.4339], ["C", 1.0, 0.5, 0.4203], ["C", 0.1667, 0.8333, 0.4203], ["C", 0.0, 0.0, 0.4203], ["C", 0.1667, 0.3333, 0.4203], ["C", 0.3333, 0.6667, 0.4203], ["C", 0.3333, 0.1667, 0.4203], ["C", 0.5, 0.5, 0.4203], ["C", 0.6667, 0.8333, 0.4203], ["C", 0.5, 1.0, 0.4203], ["C", 0.6667, 0.3333, 0.4203], ["C", 0.8333, 0.6667, 0.4203], ["C", 0.8333, 0.1667, 0.4203], ["Si", 1.0, 0.5, 0.3789], ["Si", 0.1667, 0.8333, 0.3789], ["Si", 0.0, 0.0, 0.3789], ["Si", 0.1667, 0.3333, 0.3789], ["Si", 0.3333, 0.6667, 0.3789], ["Si", 0.3333, 0.1667, 0.3789], ["Si", 0.5, 0.5, 0.3789], ["Si", 0.6667, 0.8333, 0.3789], ["Si", 0.5, 1.0, 0.3789], ["Si", 0.6667, 0.3333, 0.3789], ["Si", 0.8333, 0.6667, 0.3789], ["Si", 0.8333, 0.1667, 0.3789], ["C", 0.1667, 0.6667, 0.3651], ["C", 0.3333, 0.0, 0.3651], ["C", 0.1667, 0.1667, 0.3651], ["C", 0.3333, 0.5, 0.3651], ["C", 0.5, 0.8333, 0.3651], ["C", 0.5, 0.3333, 0.3651], ["C", 0.6667, 0.6667, 0.3651], ["C", 0.8333, 0.0, 0.3651], ["C", 0.6667, 0.1667, 0.3651], ["C", 0.8333, 0.5, 0.3651], ["C", 0.0, 0.8333, 0.3651], ["C", 0.0, 0.3333, 0.3651], ["H", 0.1667, 0.6667, 0.3417], ["H", 0.3333, 0.0, 0.3417], ["H", 0.1667, 0.1667, 0.3417], ["H", 0.3333, 0.5, 0.3417], ["H", 0.5, 0.8333, 0.3417], ["H", 0.5, 0.3333, 0.3417], ["H", 0.6667, 0.6667, 0.3417], ["H", 0.8333, 0.0, 0.3417], ["H", 0.6667, 0.1667, 0.3417], ["H", 0.8333, 0.5, 0.3417], ["H", 0.0, 0.8333, 0.3417], ["H", 0.0, 0.3333, 0.3417], ["Si", 0.9899, 0.4933, 0.9999], ["Si", 0.1625, 0.8321, 0.9994], ["Si", 0.9965, 0.9979, 0.9992], ["Si", 0.1639, 0.3389, 0.9996], ["Si", 0.3323, 0.6668, 0.9985], ["Si", 0.3306, 0.1648, 0.0005], ["Si", 0.4997, 0.5011, 0.9978], ["Si", 0.6648, 0.8358, 0.9998], ["Si", 0.4963, 0.9968, 0.0017], ["Si", 0.6652, 0.3329, 0.0087], ["Si", 0.8334, 0.6712, 0.9973], ["Si", 0.8408, 0.1687, 0.0007], ["C", 0.1624, 0.6638, 0.0123], ["C", 0.3307, 0.9986, 0.0139], ["C", 0.1644, 0.1681, 0.0127], ["C", 0.335, 0.5017, 0.013], ["C", 0.4974, 0.8322, 0.0142], ["C", 0.4978, 0.3337, 0.0138], ["C", 0.666, 0.6676, 0.012], ["C", 0.8323, 0.9993, 0.0142], ["C", 0.6675, 0.1658, 0.0139], ["C", 0.8296, 0.5033, 0.0141], ["C", 0.9979, 0.8324, 0.0136], ["C", 0.9987, 0.3347, 0.015], ["Si", 0.1662, 0.6658, 0.0541], ["Si", 0.3318, 0.9987, 0.055], ["Si", 0.1655, 0.1664, 0.0543], ["Si", 0.3341, 0.501, 0.0543], ["Si", 0.4989, 0.8321, 0.055], ["Si", 0.499, 0.3339, 0.0558], ["Si", 0.6667, 0.6673, 0.054], ["Si", 0.8337, 0.9996, 0.0549], ["Si", 0.6671, 0.1659, 0.056], ["Si", 0.8334, 0.5019, 0.0558], ["Si", 0.9991, 0.833, 0.0545], ["Si", 0.0006, 0.3336, 0.0553], ["C", 0.1667, 0.5, 0.0687], ["C", 0.3333, 0.8333, 0.0687], ["C", 0.1667, 1.0, 0.0687], ["C", 0.3333, 0.3333, 0.0687], ["C", 0.5, 0.6667, 0.0687], ["C", 0.5, 0.1667, 0.0687], ["C", 0.6667, 0.5, 0.0687], ["C", 0.8333, 0.8333, 0.0687], ["C", 0.6667, 1.0, 0.0687], ["C", 0.8333, 0.3333, 0.0687], ["C", 0.0, 0.6667, 0.0687], ["C", 0.0, 0.1667, 0.0687], ["Si", 0.1667, 0.5, 0.1101], ["Si", 0.3333, 0.8333, 0.1101], ["Si", 0.1667, 1.0, 0.1101], ["Si", 0.3333, 0.3333, 0.1101], ["Si", 0.5, 0.6667, 0.1101], ["Si", 0.5, 0.1667, 0.1101], ["Si", 0.6667, 0.5, 0.1101], ["Si", 0.8333, 0.8333, 0.1101], ["Si", 0.6667, 1.0, 0.1101], ["Si", 0.8333, 0.3333, 0.1101], ["Si", 0.0, 0.6667, 0.1101], ["Si", 0.0, 0.1667, 0.1101], ["C", 0.1667, 0.6667, 0.1239], ["C", 0.3333, 0.0, 0.1239], ["C", 0.1667, 0.1667, 0.1239], ["C", 0.3333, 0.5, 0.1239], ["C", 0.5, 0.8333, 0.1239], ["C", 0.5, 0.3333, 0.1239], ["C", 0.6667, 0.6667, 0.1239], ["C", 0.8333, 0.0, 0.1239], ["C", 0.6667, 0.1667, 0.1239], ["C", 0.8333, 0.5, 0.1239], ["C", 0.0, 0.8333, 0.1239], ["C", 0.0, 0.3333, 0.1239], ["Si", 0.1667, 0.6667, 0.1651], ["Si", 0.3333, 0.0, 0.1651], ["Si", 0.1667, 0.1667, 0.1651], ["Si", 0.3333, 0.5, 0.1651], ["Si", 0.5, 0.8333, 0.1651], ["Si", 0.5, 0.3333, 0.1651], ["Si", 0.6667, 0.6667, 0.1651], ["Si", 0.8333, 0.0, 0.1651], ["Si", 0.6667, 0.1667, 0.1651], ["Si", 0.8333, 0.5, 0.1651], ["Si", 0.0, 0.8333, 0.1651], ["Si", 0.0, 0.3333, 0.1651], ["C", 1.0, 0.5, 0.1788], ["C", 0.1667, 0.8333, 0.1788], ["C", 0.0, 0.0, 0.1788], ["C", 0.1667, 0.3333, 0.1788], ["C", 0.3333, 0.6667, 0.1788], ["C", 0.3333, 0.1667, 0.1788], ["C", 0.5, 0.5, 0.1788], ["C", 0.6667, 0.8333, 0.1788], ["C", 0.5, 1.0, 0.1788], ["C", 0.6667, 0.3333, 0.1788], ["C", 0.8333, 0.6667, 0.1788], ["C", 0.8333, 0.1667, 0.1788], ["Si", 1.0, 0.5, 0.2202], ["Si", 0.1667, 0.8333, 0.2202], ["Si", 0.0, 0.0, 0.2202], ["Si", 0.1667, 0.3333, 0.2202], ["Si", 0.3333, 0.6667, 0.2202], ["Si", 0.3333, 0.1667, 0.2202], ["Si", 0.5, 0.5, 0.2202], ["Si", 0.6667, 0.8333, 0.2202], ["Si", 0.5, 1.0, 0.2202], ["Si", 0.6667, 0.3333, 0.2202], ["Si", 0.8333, 0.6667, 0.2202], ["Si", 0.8333, 0.1667, 0.2202], ["C", 0.1667, 0.6667, 0.234], ["C", 0.3333, 0.0, 0.234], ["C", 0.1667, 0.1667, 0.234], ["C", 0.3333, 0.5, 0.234], ["C", 0.5, 0.8333, 0.234], ["C", 0.5, 0.3333, 0.234], ["C", 0.6667, 0.6667, 0.234], ["C", 0.8333, 0.0, 0.234], ["C", 0.6667, 0.1667, 0.234], ["C", 0.8333, 0.5, 0.234], ["C", 0.0, 0.8333, 0.234], ["C", 0.0, 0.3333, 0.234], ["H", 0.1667, 0.6667, 0.2573], ["H", 0.3333, 0.0, 0.2573], ["H", 0.1667, 0.1667, 0.2573], ["H", 0.3333, 0.5, 0.2573], ["H", 0.5, 0.8333, 0.2573], ["H", 0.5, 0.3333, 0.2573], ["H", 0.6667, 0.6667, 0.2573], ["H", 0.8333, 0.0, 0.2573], ["H", 0.6667, 0.1667, 0.2573], ["H", 0.8333, 0.5, 0.2573], ["H", 0.0, 0.8333, 0.2573], ["H", 0.0, 0.3333, 0.2573], ["O", 0.6606, 0.1513, 0.6856], ["Hf", 0.4809, 0.1505, 0.6652], ["O", 0.6619, 0.3176, 0.6344], ["O", 0.16, 0.8378, 0.9636], ["O", 0.4127, 0.2713, 0.8019], ["O", 0.5055, 0.0014, 0.9659], ["N", 0.936, 0.8767, 0.7289], ["La", 0.3637, 0.0313, 0.9297], ["O", 0.618, 0.3568, 0.7451], ["La", 0.4427, 0.3236, 0.8599], ["N", 0.8331, 0.4633, 0.6888], ["O", 0.0179, 0.5166, 0.6351], ["O", 0.4661, 0.9311, 0.8422], ["O", 0.848, 0.1666, 0.9655], ["Hf", 0.0002, 0.8551, 0.9328], ["La", 0.2442, 0.7625, 0.6689], ["O", 0.8297, 0.66, 0.6351], ["La", 0.6854, 0.4322, 0.9277], ["N", 0.2114, 0.0298, 0.844], ["O", 0.6078, 0.5521, 0.8963], ["La", 0.8441, 0.5968, 0.7289], ["O", 0.1526, 0.8103, 0.9095], ["O", 0.4639, 0.544, 0.8435], ["Hf", 0.8149, 0.8535, 0.7693], ["La", 0.7001, 0.7237, 0.8562], ["O", 0.6511, 0.8546, 0.7906], ["La", 0.6708, 0.0915, 0.8699], ["La", 0.509, 0.6785, 0.9248], ["O", 0.6713, 0.1667, 0.7859], ["O", 0.24, 0.9476, 0.7811], ["O", 0.8893, 0.8311, 0.8965], ["Hf", 0.6794, 0.033, 0.9416], ["O", 0.8963, 0.506, 0.9003], ["N", 0.1658, 0.1359, 0.6948], ["La", 0.7503, 0.2315, 0.7371], ["O", 0.8141, 0.1456, 0.634], ["O", 0.2198, 0.3025, 0.8803], ["La", 0.2191, 0.4742, 0.8492], ["O", 0.9239, 0.3143, 0.8491], ["O", 0.6896, 0.6369, 0.6891], ["O", 0.3476, 0.9936, 0.6913], ["O", 0.9506, 0.4744, 0.9657], ["O", 0.1568, 0.8406, 0.6347], ["La", 0.9322, 0.3355, 0.6682], ["O", 0.5027, 0.4894, 0.962], ["O", 0.0079, 0.0107, 0.6337], ["N", 0.6222, 0.9095, 0.9051], ["O", 0.2452, 0.6811, 0.7855], ["La", 0.1916, 0.9516, 0.7311], ["O", 0.0846, 0.619, 0.8421], ["La", 0.8799, 0.1399, 0.8075], ["La", 0.4661, 0.9056, 0.7936], ["O", 0.776, 0.6505, 0.7749], ["O", 0.1225, 0.233, 0.8191], ["Hf", 0.2062, 0.1069, 0.8024], ["O", 0.8067, 0.9916, 0.8483], ["O", 0.3363, 0.6718, 0.9629], ["Hf", 0.6614, 0.9841, 0.6646], ["O", 0.842, 0.6734, 0.9611], ["Hf", 0.6986, 0.4856, 0.6624], ["La", 0.3912, 0.3292, 0.7295], ["La", 0.4604, 0.6008, 0.6726], ["O", 0.3378, 0.6626, 0.6353], ["O", 0.8239, 0.5983, 0.8331], ["O", 0.9866, 0.9832, 0.964], ["O", 0.5057, 0.3333, 0.6839], ["O", 0.3397, 0.503, 0.7181], ["O", 0.1711, 0.165, 0.7549], ["La", 0.0411, 0.0623, 0.8704], ["O", 0.1249, 0.7079, 0.7189], ["O", 0.5191, 0.4964, 0.6344], ["O", 0.6764, 0.8351, 0.6365], ["O", 0.6641, 0.3169, 0.852], ["O", 0.5027, 0.9995, 0.6359], ["O", 0.6578, 0.8476, 0.9643], ["La", 0.6572, 0.3868, 0.7958], ["O", 0.6547, 0.1823, 0.9192], ["O", 0.1483, 0.0542, 0.917], ["O", 0.9275, 0.4832, 0.7665], ["Hf", 0.0026, 0.1145, 0.7241], ["O", 0.4496, 0.2555, 0.9079], ["La", 0.1624, 0.5382, 0.7452], ["La", 0.0297, 0.7066, 0.7979], ["Hf", 0.1842, 0.1747, 0.6524], ["O", 0.9718, 0.9387, 0.7978], ["O", 0.497, 0.8235, 0.6853], ["La", 0.2691, 0.298, 0.9308], ["O", 0.1575, 0.3571, 0.9648], ["O", 0.3457, 0.1727, 0.9653], ["O", 0.9954, 0.3057, 0.7193], ["O", 0.2797, 0.5926, 0.8968], ["O", 0.1668, 0.3402, 0.6361], ["O", 0.8411, 0.0296, 0.6883], ["Hf", 0.8765, 0.4707, 0.8584], ["La", 0.1245, 0.5942, 0.9319], ["N", 0.3448, 0.1609, 0.6349], ["La", 0.2402, 0.8425, 0.8628], ["La", 0.8921, 0.8487, 0.6728], ["O", 0.8511, 0.0681, 0.756]]}, "definitions": "The barrier for holes is the channel's valence edge less the insulator's, and that for electrons is the insulator's conduction edge less the channel's. By our own rule, the glass's valence edge passes over one filled level for every 20 anions, which in oxides usually puts it 0.2 to 0.7 eV under the highest, and with nitrogen can put it further. Its conduction edge passes over up to as many empty levels that are spread over fewer than ten atoms.", "run_times": ["r²SCAN and HSE06 on the channel's crystal (8 atoms): 8 s on 16 vCPUs (Intel Xeon).", "melt, quench and vibrations of the glass with PET-MAD, 6 runs (95 atoms): 1,809 to 1,897 s each on 4 vCPUs (AMD EPYC).", "r²SCAN relaxation of the glass in the DFT code, 6 runs (95 atoms): 233 to 1,600 s each on 16 vCPUs (AMD EPYC, Intel Xeon).", "levels of the glass in the DFT code, once with HSE06 and twice with dielectric-dependent PBE0, 6 runs (95 atoms): 340 to 609 s each on 16 vCPUs (AMD EPYC, Intel Xeon).", "melt and quench of the insulator on the channel with PET-MAD, 10 runs (267 atoms): 984 to 2,404 s each on 16 vCPUs (AMD EPYC).", "r²SCAN relaxation of the stack in the DFT code, 10 runs (363 atoms): 242 to 751 s each on 16 vCPUs (AMD EPYC, Intel Xeon)."]}